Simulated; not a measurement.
{"subject": "Diffusion of one W adatom on one layer of pseudomorphic Au on Ru(0001)", "series": ["Adatoms on one layer of pseudomorphic Au on Ru(0001), in which the adatom changes", "W adatoms on Ru(0001), with a pseudomorphic cap beneath them, in which the cap changes"], "substrate": "The cell has Au₁₆Ru₄₈ and one adatom, in 10.79 × 10.79 Å at 60°, and is 21.9 Å high. It was cut from the hcp crystal (a = 2.697 Å in r²SCAN+rVV10, and r²SCAN+rVV10's c/a of 1.577), with close-packed rows along x, and its lowest 32 atoms are held. The added element's arrangement is a chosen model, begun on the sites that continue the metal's own stacking, and wasn't compared with others, such as mixed, clustered or misfitted ones. The clean slab was relaxed in each semilocal method, also from one random shake, which found nothing lower by over 0.02 eV. No other reconstruction was tried, whatever the real face does.", "method": {"r²SCAN+rVV10": "Plane-wave PAW in the DFT code, with a cutoff of 450 eV (the middle of a smooth one), 3 × 3 k-points centred on Γ, Gaussian smearing of 0.15 eV extrapolated to zero, and a dipole correction. Spin is collinear, with a free moment. Each site and saddle is converged to 0.03 eV/Å on DFT's own forces, and each saddle's DFT curvature along its path is negative or nearly zero, unless a doubt says otherwise. Forces had an SCF tolerance of 1e-6 eV an atom, which is looser than the default. Each energy had the default, and the program's search for lower electronic states.", "PBEsol": "Converged in the same way at its own lattice constant (-0.2%), with a cutoff of 420 eV. Its points began at r²SCAN+rVV10's, and it had no search of its own for other sites or paths.", "RPBE": "Converged in the same way at its own lattice constant (+1.4%), with a cutoff of 420 eV. r²SCAN+rVV10's points didn't give its barriers, so it had a search of its own, from those paths.", "search": "The learned potential PET-MAD-S v1.6.0 and then PET-OMat-S v1.0.0, corrected to this case's 64 r²SCAN+rVV10 points, proposed the structures. From 6 unlike places it found 8 sites and traced 12 paths between sites, and 6 exchanges with one surface atom, of which DFT followed the lowest if it came within about 0.6 eV of the hops. Every energy here is DFT's, but which sites a saddle joins, and the stability of each point in other directions, rest on that corrected potential.", "left_out": "The energies have no zero-point or thermal part, and no spin–orbit coupling. The cell is neutral, and the surface has no defects but those named."}, "known_errors": ["No measurement on a strained, capped, alloyed or partly covered metal was compared. Against 87 measured barriers on flat faces, mostly of metals, r²SCAN+rVV10's median error is 26% (0.08 eV), more often too high than too low, which misses our mark of 20%. Between cases that share an adatom or a substrate and differ by over 0.1 eV, it has the right order in 169 of 186 pairs, with a mean error of 47% of the mean difference. The measurements have errors too, and those of different laboratories sometimes differ severalfold. On the 67 that all three have, the median errors are 25% in r²SCAN+rVV10, 26% in PBEsol and 19% in RPBE.", "Against 26 measured adsorption energies of metal atoms, nearly all on metals, r²SCAN+rVV10's median error is 26% (0.53 eV; always guessing the measured median gives 15%), and it binds too strongly in 21. That misses our mark of 10%.", "A harder search from other starts, begun on another potential, was made for 24 random cases of this sort. It changed none of 31 barriers by over 0.03 eV, and 2 more had a value in only one of the searches. Rearranged structures are only met by chance, and it met one over 0.1 eV below the usual search's lowest in 1 of those cases. In one its lowest site was 1.6 eV (20%) higher.", "In 15 random cases on flat metals, two more layers with a finer k-mesh and more vacuum changed barriers by a mean of 0.01 eV (2% of their mean size) and at most 0.03 eV, and adsorption energies by a mean of 0.04 eV (1% or less of their mean size) and at most 0.14 eV. In 1 case the larger cell gave no barrier. In one more the two cells' lowest sites were unlike structures, 2.8 eV apart.", "In 11 random cases on flat metals, a wider cell changed barriers by a mean of 0.01 eV (3% of their mean size) and at most 0.07 eV, and adsorption energies by a mean of 0.04 eV (1% of their mean size) and at most 0.11 eV. In one more the two cells' lowest sites were unlike structures, 1.1 eV apart."], "meanings": "An adsorption energy is from the clean slab and the free atom, and is negative where the atom binds. A barrier for hopping is the highest saddle on the lowest route that was found from the adatom's lowest site to a copy of it, less that site's energy. A structure counts as rearranged, and not as a site, if an atom of the slab has left its place, or if the adatom lies over 2 Å below where it would touch the slab from above (by covalent radii). In an exchange the adatom takes a surface atom's place, and that atom becomes the adatom. Its barrier also counts from the lowest site.", "doubts": ["Some of these results are doubtful; see the notes after them."], "energies_eV": {"barrier for hopping, in the easiest direction": {"r²SCAN+rVV10": 0.131, "PBEsol": 0.146, "RPBE": 0.473}, "barrier for exchange with a surface atom": {"r²SCAN+rVV10": 0.412, "PBEsol": 0.443, "RPBE": 0.161}, "adsorption energy": {"r²SCAN+rVV10": -2.679, "PBEsol": -3.059, "RPBE": -2.749}, "energy after an exchange, from the adatom's lowest site": {"r²SCAN+rVV10": -4.223}, "adsorption energy in the rearranged structure": {"r²SCAN+rVV10": -6.903}}, "agreement_between_methods": ["The barrier for hopping spans 0.342 eV among these 3 methods, or 137% of their mean size.", "The adsorption energy spans 0.380 eV among these 3 methods, or 13% of their mean size.", "Of the easiest hop and exchange, the easiest hop is lower in r²SCAN+rVV10 and PBEsol, while exchange is lower in RPBE.", "They agree on the sign of each energy that more than one of them gives."], "rates_per_second": {"about": "At 25, 100, 250 and 400 °C, for crossing one copy of that saddle from the site that its barrier counts from, by transition-state theory with no tunnelling or recrossing. Every method takes r²SCAN+rVV10's prefactors, which treat the adatom alone, on a held slab, as a quantum harmonic oscillator. The prefactors haven't been checked against measurements, and an error of 0.1 eV in a barrier changes a rate 49-fold at 25 °C and 5.6-fold at 400 °C.", "hopping, in the easiest direction": {"prefactor": "2.4e12, 2.4e12, 2.4e12, 2.4e12 (from vibrations of 1.6, 2.5 and 3.4 THz at the site, and 1.7 and 3.3 THz across the saddle)", "note": "The barrier is under 3 kT from 250 °C in r²SCAN+rVV10, and from 400 °C in PBEsol. The motion is then no longer by separate hops, and the rate is only a scale.", "r²SCAN+rVV10": "1.5e10, 4.1e10, 1.3e11, 2.5e11", "PBEsol": "8.2e9, 2.6e10, 9.4e10, 1.9e11", "RPBE": "2.4e4, 9.8e5, 6.6e7, 6.9e8", "fastest_over_slowest": "6.0e5, 4.2e4, 2.0e3, 3.6e2"}, "exchange with a surface atom": {"prefactor": "2.4e12, 2.4e12, 2.4e12, 2.4e12 (assumed to be that for hopping in the easiest direction, so these rates may be tenfold off or more)", "note": "The barrier is under 3 kT from 400 °C in RPBE. The motion is then no longer by separate hops, and the rate is only a scale.", "r²SCAN+rVV10": "2.6e5, 6.5e6, 2.6e8, 2.0e9", "PBEsol": "7.8e4, 2.5e6, 1.3e8, 1.1e9", "RPBE": "4.6e9, 1.6e10, 6.7e10, 1.5e11", "fastest_over_slowest": "5.8e4, 6.4e3, 5.2e2, 1.3e2"}}, "routes_in_r²SCAN+rVV10": {"barrier for hopping, in the easiest direction": "Routes of this height span the whole plane. On the corrected potential one of them has 4 moves, of 0.8, 0.8, 0.8 and 0.8 Å, and advances by (2.7, 0.0) Å.", "barrier for exchange with a surface atom": "On the corrected potential the Au atom that is pushed out ends 1.3 Å from where the adatom was."}, "sites_and_saddles_in_r²SCAN+rVV10": {"lowest site": {"nearest_neighbours_A": "2 Au at 2.70, 2 Au at 2.72", "height_over_the_clean_slab's_outermost_atom_A": 2.21, "most_displaced_atom_of_the_slab": "Au, by 0.80 Å", "adatom's_Bader_charge_e": 0.68, "adatom's_Hirshfeld_moment_muB": 3.59, "cell's_moment_muB": 4.05, "change_in_the_work_function_eV": -0.55, "atoms_around_the_adatom_A": "W 0.00 0.00 0.00; Au -0.68 1.16 -2.35; Au 0.67 -1.17 -2.35; Au 2.00 1.16 -1.43; Au -2.01 -1.16 -1.41; Au 3.36 -1.14 -2.22; Au 0.69 3.48 -2.22; Au -0.70 -3.48 -2.23; Au -3.37 1.13 -2.23"}, "saddle of the hop": {"energy_over_the_lowest_site_eV": 0.131, "place": "0.3 Å from a bridge", "nearest_neighbours_A": "2 Au at 2.68, 1 Au at 2.82", "height_over_the_clean_slab's_outermost_atom_A": 2.19, "most_displaced_atom_of_the_slab": "Au, by 0.23 Å", "adatom's_Bader_charge_e": 0.55, "adatom's_Hirshfeld_moment_muB": 4.07, "cell's_moment_muB": 4.54, "change_in_the_work_function_eV": -0.63, "adatom's_rough_share_of_the_motion_along_the_path": 0.56, "atoms_around_the_adatom_A": "W 0.00 0.00 0.00; Au -0.41 1.36 -2.28; Au 0.97 -1.04 -2.28; Au -1.75 -1.01 -1.97; Au 2.28 1.32 -2.05; Au -3.11 1.33 -2.20; Au -0.41 -3.36 -2.20"}, "saddle of the exchange": {"energy_over_the_lowest_site_eV": 0.412, "nearest_neighbours_A": "1 Au at 2.50, 2 Au at 2.61", "height_over_the_clean_slab's_outermost_atom_A": 2.06, "most_displaced_atom_of_the_slab": "Au, by 1.92 Å, with its neighbours 1 W at 2.50, 2 Au at 2.73 Å", "adatom's_Bader_charge_e": 0.8, "adatom's_Hirshfeld_moment_muB": 3.23, "cell's_moment_muB": 3.66, "change_in_the_work_function_eV": -0.38, "adatom's_rough_share_of_the_motion_along_the_path": 0.35, "atoms_around_the_adatom_A": "W 0.00 0.00 0.00; Au 2.15 1.24 -0.31; Au -1.20 0.84 -2.16; Au 0.13 -1.47 -2.16; Au -2.59 -1.50 -1.99; Au 0.18 3.08 -2.04; Au 2.76 -1.39 -2.04"}, "end of the exchange": {"energy_over_the_lowest_site_eV": -4.223, "nearest_neighbours_A": "1 Ru at 2.52, 2 Ru at 2.53, 1 Au at 2.59, 2 Au at 2.71, 2 Au at 2.72, 1 Au at 2.74, 1 Au at 2.75", "height_over_the_clean_slab's_outermost_atom_A": -0.47, "most_displaced_atom_of_the_slab": "Au, by 2.15 Å, with its neighbours 1 W at 2.59 Å", "place": "in the place of the atom that it pushed out", "adatom's_Bader_charge_e": 1.13, "adatom's_Hirshfeld_moment_muB": 0.0, "change_in_the_work_function_eV": -0.14, "atoms_around_the_adatom_A": "W 0.00 0.00 0.00; Ru -1.37 0.79 -1.96; Ru 0.00 -1.60 -1.96; Ru 1.38 0.80 -1.96; Au -0.68 0.30 2.48; Au 2.66 0.00 0.52; Au 1.32 -2.30 0.52; Au 1.32 2.31 0.53; Au -1.34 -2.30 0.55; Au -1.35 2.33 0.54; Au -2.70 0.00 0.50; Ru 0.00 3.12 -1.97; Ru -2.70 -1.56 -1.97; Ru 2.71 -1.56 -1.97; Ru 0.00 0.00 -4.03"}, "other site 1": {"energy_over_the_lowest_site_eV": 0.112, "place": "an hcp hollow (above an atom of the second layer)", "nearest_neighbours_A": "3 Au at 2.72", "height_over_the_clean_slab's_outermost_atom_A": 2.21, "most_displaced_atom_of_the_slab": "Au, by 0.03 Å", "adatom's_Bader_charge_e": 0.54, "adatom's_Hirshfeld_moment_muB": 4.11, "cell's_moment_muB": 4.61, "change_in_the_work_function_eV": -0.65, "atoms_around_the_adatom_A": "W 0.00 0.00 0.00; Au 0.01 1.58 -2.22; Au -1.36 -0.80 -2.22; Au 1.38 -0.80 -2.21; Au -2.70 1.56 -2.20; Au 2.71 1.56 -2.19; Au 0.01 -3.13 -2.20"}}, "in_the_other_searches": {"RPBE": {"lowest site": {"nearest_neighbours_A": "1 Au at 2.47, 3 Au at 2.85, 3 Au at 2.86", "size_of_the_adatom's_moment_muB": 2.02}, "saddle of the easiest hop": {"nearest_neighbours_A": "1 Au at 2.69, 2 Au at 2.70, 1 Au at 2.78", "size_of_the_adatom's_moment_muB": 3.32}}}, "clean_surface": {"work_function_eV": {"r²SCAN+rVV10": 5.12, "PBEsol": 5.16, "RPBE": 4.87}, "top_layer's_d_band_centre_from_the_Fermi_level_eV": {"r²SCAN+rVV10": {"Au": -4.28}}}, "free_atom": {"moment_muB": {"r²SCAN+rVV10": 6.0, "PBEsol": 6.0, "RPBE": 6.0}, "note": "Each is that method's lowest state, while the real atom has 4 unpaired electrons (by ASE's table)."}, "notes_on_the_results": {"doubts": ["The search met a structure in which the atom has gone beneath the surface, or displaced or reacted with its atoms, and which is 4.22 eV lower in r²SCAN+rVV10 and 3.86 eV lower in RPBE. So any barriers are those of a metastable adatom. In r²SCAN+rVV10 that structure is the exchange's end.", "The separate search in RPBE gave a lower barrier for exchange with a surface atom. Its saddle isn't quite r²SCAN+rVV10's, so the difference may be a missed path's, and not the functional's.", "The methods give the adatom unlike spins at its lowest site, with 3.6 μB in r²SCAN+rVV10, 3.0 μB in PBEsol and 2.0 μB in RPBE."]}, "run_times": ["r²SCAN+rVV10 relaxation of a bulk metal in the DFT code (2 atoms): 12 s on 8 vCPUs (AMD EPYC).", "r²SCAN+rVV10 relaxation of a clean slab (64 atoms): 328 s on 16 vCPUs (AMD EPYC).", "search for sites and paths on the learned potential PET-MAD-S v1.6.0 (65 atoms): 1,900 s on 8 vCPUs (Intel Xeon).", "r²SCAN+rVV10 single points that steer the search in the DFT code, 17 runs (65 atoms): 180 to 530 s each on 16 vCPUs (AMD EPYC, AMD EPYC 9755, Intel Xeon, Intel Xeon 6975P-C).", "search for sites and paths on the learned potential PET-OMat-S v1.0.0, corrected to the DFT points so far, 9 runs (65 atoms): 90 to 906 s each on 16 vCPUs (AMD EPYC, Intel Xeon).", "r²SCAN+rVV10 points that settle a minimum, and its search for lower states, in the DFT code, 3 runs (65 atoms): 382 to 897 s each on 16 vCPUs (AMD EPYC, AMD EPYC 9755, Intel Xeon).", "r²SCAN+rVV10 points that settle a saddle, and its search for lower states, in the DFT code, 4 runs (65 atoms): 774 to 1,796 s each on 16 vCPUs (AMD EPYC, Intel Xeon).", "search for sites and paths on the learned potential PET-OMat-S v1.0.0, corrected to the DFT points so far, 20 runs (65 atoms): 153 to 4,025 s each on 8 vCPUs (AMD EPYC, Intel Xeon).", "r²SCAN+rVV10 single point of a clean slab, with the search for lower states, in the DFT code (64 atoms): 327 s on 16 vCPUs (AMD EPYC).", "r²SCAN+rVV10 states of a free atom in the DFT code (1 atoms): 31 s on 8 vCPUs (AMD EPYC).", "r²SCAN+rVV10 single points for the adatom's vibrations in the DFT code, 2 runs (65 atoms): 589 to 1,342 s each on 16 vCPUs (AMD EPYC, Intel Xeon).", "PBEsol relaxation of a bulk metal in the DFT code (2 atoms): 8 s on 8 vCPUs (AMD EPYC).", "PBEsol relaxation of a clean slab, 2 runs (64 atoms): 17 to 185 s each on 16 vCPUs (AMD EPYC).", "PBEsol single point of a clean slab, with the search for lower states, in the DFT code (64 atoms): 169 s on 16 vCPUs (AMD EPYC).", "PBEsol states of a free atom in the DFT code (1 atoms): 13 s on 8 vCPUs (AMD EPYC).", "PBEsol points that settle a minimum, and its search for lower states, in the DFT code, 5 runs (65 atoms): 198 to 450 s each on 16 vCPUs (AMD EPYC, Intel Xeon 6975P-C).", "PBEsol points that settle a saddle, and its search for lower states, in the DFT code, 5 runs (65 atoms): 403 to 1,047 s each on 16 vCPUs (AMD EPYC 9755, Intel Xeon, Intel Xeon 6975P-C).", "PBEsol single points that steer the search in the DFT code, 10 runs (65 atoms): 64 to 493 s each on 16 vCPUs (AMD EPYC, AMD EPYC 9755, Intel Xeon).", "PBEsol points that settle a saddle, and its search for lower states, in the DFT code, 4 runs (65 atoms): 31 to 42 s each on one H100.", "RPBE relaxation of a bulk metal in the DFT code (2 atoms): 8 s on 8 vCPUs (AMD EPYC).", "RPBE relaxation of a clean slab, 2 runs (64 atoms): 18 to 191 s each on 16 vCPUs (AMD EPYC).", "RPBE single point of a clean slab, with the search for lower states, in the DFT code (64 atoms): 178 s on 16 vCPUs (AMD EPYC).", "RPBE states of a free atom in the DFT code (1 atoms): 13 s on 8 vCPUs (AMD EPYC).", "RPBE points that settle a minimum, and its search for lower states, in the DFT code, 6 runs (65 atoms): 327 to 1,877 s each on 16 vCPUs (AMD EPYC 9755, Intel Xeon, Intel Xeon 6975P-C).", "RPBE points that settle a saddle, and its search for lower states, in the DFT code, 7 runs (65 atoms): 333 to 964 s each on 16 vCPUs (AMD EPYC, AMD EPYC 9755, Intel Xeon, Intel Xeon 6975P-C).", "RPBE single points that steer the search in the DFT code, 13 runs (65 atoms): 114 to 258 s each on 16 vCPUs (AMD EPYC, AMD EPYC 9755, Intel Xeon, Intel Xeon 6975P-C, Intel Xeon Platinum 8488C).", "r²SCAN+rVV10 single points that steer the search in the DFT code, 3 runs (65 atoms): 11 to 14 s each on one H100.", "r²SCAN+rVV10 points that settle a saddle, and its search for lower states, in the DFT code, 4 runs (65 atoms): 41 to 50 s each on one H100.", "r²SCAN+rVV10 points that settle a minimum, and its search for lower states, in the DFT code, 2 runs (65 atoms): 37 to 38 s each on one H100.", "RPBE points that settle a saddle, and its search for lower states, in the DFT code (65 atoms): 73 s on one H100.", "PBEsol points that settle a minimum, and its search for lower states, in the DFT code (65 atoms): 44 s on one H100."]}